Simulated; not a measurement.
{"formula": "Sr2Ca3Si7", "space_group": "P-62m", "property": "electric field gradients and quadrupole couplings", "method": {"name": "r²SCAN", "program": "dft", "known_error": "In our tests on 74 crystals, 83 quadrupole couplings of various elements lay typically 10% from the measured ones, and within 25% four times in five, though small ones can be far off."}, "notes": ["The gradients are for atoms at rest. Vzz is the tensor's principal value of largest size. A coupling is the size of eQVzz/h, for the isotope's tabulated quadrupole moment Q (Stone, IAEA, INDC(NDS)-0833, 2021). A site's number counts its element's sites in the structure's order."], "caution": "Some of these results are doubtful; see the notes after them.", "values": {"sites": {"Sr": {"Vzz_1e21_V_per_m2": -2.85, "asymmetry": 0.0, "isotope": "87Sr", "quadrupole_coupling_size_MHz": 21.0, "highest_NQR_line_MHz": 3.5}, "Ca": {"Vzz_1e21_V_per_m2": -0.45, "asymmetry": 0.7, "Vzz_axis": "at right angles to c (towards a neighbouring Si)", "isotope": "43Ca", "quadrupole_coupling_size_MHz": 0.441, "highest_NQR_line_MHz": 0.09}, "Si1": {"Vzz_1e21_V_per_m2": -5.58, "asymmetry": 0.0}, "Si2": {"Vzz_1e21_V_per_m2": -3.18, "asymmetry": 0.18}, "Si3": {"Vzz_1e21_V_per_m2": 3.05, "asymmetry": 0.85}}}, "structure": {"cell": {"a": 8.99, "c": 4.016}, "sites": [["Sr", "2c", "1/3", "2/3", 0], ["Ca", "3g", 0.2525, 0, 0.5], ["Si", "1a", 0, 0, 0], ["Si", "3f", 0.7353, 0, 0], ["Si", "3g", 0.5876, 0, 0.5]], "relaxed_in": "r²SCAN", "starting_structure": "a guess, made by putting other elements into another crystal's structure, and relaxing or resizing it with learned potentials"}, "ground_state": {"method": "r²SCAN", "program": "dft", "energy_above_hull_meV_per_atom": 0, "magnetic_order": "none"}, "notes_on_the_results": {"notes": ["At Sr, Si1, Si2 and Si3, a coarser mesh of k-points may change the gradient by up to a quarter, or by 0.04 × 10²¹ V/m² where it is small.", "Where the asymmetry is near 1, Vzz's sign and axis say little."]}, "run_times": {"this_property": ["r²SCAN single point with electric field gradients (12 atoms, 784 k-points): 10 s on 16 vCPUs (AMD EPYC).", "r²SCAN single point with electric field gradients (12 atoms, 432 k-points): 21 s on 4 vCPUs (AMD EPYC).", "Together these used 4.1 vCPU-minutes."]}}